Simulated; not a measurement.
{"formula": "NaSn2(PO4)3", "space_group": "R-3c", "property": "phonon spectrum", "method": {"name": "harmonic phonons by finite displacements in r²SCAN", "program": "Our DFT code for the forces and phonopy 4.13 for the interpolation, with our own scripts for the force constants and sums", "known_error": "In our tests of r²SCAN, 11 of 136 crystals with a measured structure had an imaginary mode, and in 7 crystals whose lowest mode was at 20i to 73i cm⁻¹, VASP's lay within 9 cm⁻¹ of it."}, "notes": ["The force constants are from frozen waves at 4 distinct wavevectors, on a superlattice that is at least 17 Å across.", "The LO–TO splitting is from Born charges and ε∞ found by perturbation theory in our DFT code with r²SCAN.", "The optical frequencies at Γ are without the shift of the longitudinal modes.", "The zone's boundary is listed only where a wave doubles the cell.", "The dispersion's lines are in the reciprocal axes of the conventional cell, and run from Γ up to the wave that doubles the primitive cell. A point with * is interpolated, which is least sure for the lowest branches, and can make a real mode imaginary. At ζ = 0 the longitudinal modes have their shift for that direction. Only the lowest and the highest modes are listed, and … stands for the rest.", "A negative frequency is an imaginary one.", "Wavevectors q are in the reciprocal axes of the conventional cell.", "The values leave out spin–orbit coupling.", "The remaining notes are on the crystal's structure and ground state.", "The gap in r²SCAN is typically 20 to 30% too narrow, by our tests."], "caution": "Some of these results are doubtful; see the notes after them.", "values": {"has_imaginary_modes": true, "most_imaginary_frequency_cm-1": -42, "most_imaginary_at": "Γ", "highest_frequency_cm-1": 1267, "optical_frequencies_at_gamma_cm-1": [-42, 56, 56, 84, 84, 99, 109, 109, 112, 112, 119, 124, 126, 126, 142, 142, 156, 156, 162, 168, 168, 169, 189, 191, 191, 193, 193, 197, 197, 210, 217, 217, 224, 232, 232, 239, 251, 251, 259, 292, 294, 294, 302, 302, 303, 335, 335, 369, 374, 374, 377, 386, 386, 405, 405, 412, 416, 426, 426, 440, 440, 451, 454, 527, 527, 535, 535, 543, 544, 558, 558, 562, 562, 562, 575, 624, 641, 641, 659, 659, 676, 1017, 1017, 1019, 1019, 1041, 1041, 1043, 1043, 1074, 1074, 1077, 1080, 1081, 1081, 1086, 1089, 1090, 1090, 1100, 1100, 1118, 1214, 1217, 1219], "highest_longitudinal_frequency_at_gamma_cm-1": 1267, "frequencies_at_zone_boundary_cm-1": {"q = (0, 0, 3/2)": [44, 44, 69, 69, 69, 69, 91, 91, 91, 91, 102, 102, 118, 118, 118, 118, 145, 145, 145, 145, 149, 149, 185, 185, 185, 185, 185, 185, 197, 197, 204, 204, 204, 204, 220, 220, 229, 229, 229, 229, 248, 248, 292, 292, 310, 310, 310, 310, 350, 350, 350, 350, 394, 394, 394, 394, 397, 397, 417, 417, 434, 434, 434, 434, 453, 453, 538, 538, 538, 538, 544, 544, 555, 555, 555, 555, 568, 568, 650, 650, 650, 650, 662, 662, 1025, 1025, 1025, 1025, 1038, 1038, 1038, 1038, 1077, 1077, 1077, 1077, 1081, 1081, 1093, 1093, 1093, 1093, 1096, 1096, 1186, 1186, 1248, 1248], "q = (1/2, 0, 1/2)": [46, 46, 60, 60, 81, 81, 90, 90, 94, 94, 105, 105, 118, 118, 125, 125, 140, 140, 153, 153, 160, 160, 163, 163, 172, 172, 176, 176, 192, 192, 208, 208, 212, 212, 216, 216, 221, 221, 235, 235, 250, 250, 302, 302, 310, 310, 321, 321, 347, 347, 365, 365, 371, 371, 393, 393, 403, 403, 418, 418, 434, 434, 438, 438, 447, 447, 529, 529, 541, 541, 547, 547, 553, 553, 560, 560, 566, 566, 640, 640, 650, 650, 665, 665, 1026, 1026, 1030, 1030, 1036, 1036, 1047, 1047, 1072, 1072, 1074, 1074, 1080, 1080, 1087, 1087, 1097, 1097, 1108, 1108, 1203, 1203, 1226, 1226], "q = (0, 1/2, 1)": [55, 63, 63, 72, 77, 81, 81, 82, 94, 100, 103, 104, 109, 112, 114, 118, 128, 129, 129, 134, 148, 156, 158, 171, 173, 178, 187, 189, 195, 196, 200, 206, 217, 217, 229, 230, 231, 238, 239, 247, 256, 259, 290, 300, 302, 306, 320, 322, 325, 357, 360, 365, 371, 377, 390, 393, 395, 402, 419, 420, 433, 435, 439, 441, 443, 447, 528, 533, 534, 535, 548, 553, 554, 556, 559, 560, 565, 573, 640, 648, 651, 654, 655, 663, 1018, 1019, 1025, 1033, 1041, 1043, 1049, 1061, 1076, 1078, 1080, 1081, 1082, 1082, 1085, 1085, 1090, 1092, 1093, 1101, 1177, 1212, 1224, 1243]}, "dispersion_cm-1": {"(ζ, 0, 0)": {"ζ = 0": [-42, 0, 0, 0, 56, 56, 84, 84, 99, 109, 110, 112, 113, 119, 124, 126, 126, 142, 142, 156, 162, "…", 1118, 1203, 1214, 1217, 1219], "ζ = 3/4*": [42, 57, 62, 66, 72, 73, 78, 89, 90, 104, 109, 109, 111, 116, 117, "…", 1106, 1177, 1204, 1231, 1248], "ζ = 3/2": [55, 63, 63, 72, 77, 81, 81, 82, 94, 100, 103, 104, 109, 112, 114, "…", 1101, 1177, 1212, 1224, 1243]}, "(ζ, ζ, 0)": {"ζ = 0": [-42, 0, 0, 0, 56, 56, 84, 84, 99, 109, 110, 112, 113, 119, 124, 126, 126, 142, 142, 156, 162, "…", 1118, 1203, 1214, 1217, 1219], "ζ = 1/3*": [38, 50, 60, 66, 66, 69, 75, 85, 98, 104, 106, 109, 112, 118, 118, "…", 1105, 1191, 1210, 1222, 1236], "ζ = 1/2": [55, 63, 63, 72, 77, 81, 81, 82, 94, 100, 103, 104, 109, 112, 114, 118, "…", 1101, 1177, 1212, 1224, 1243]}, "(0, 0, ζ)": {"ζ = 0": [-42, 0, 0, 0, 56, 56, 84, 84, 99, 109, 109, 112, 112, 119, 124, 126, 126, 142, 142, 156, 156, 162, 168, 168, 174, "…", 1118, 1148, 1214, 1219, 1267], "ζ = 3/4*": [-28, 44, 44, 57, 62, 62, 81, 81, 87, 106, 106, 111, 111, 116, 124, 133, 133, 143, 143, 145, 145, 168, 178, 178, "…", 1109, 1161, 1208, 1229, 1262], "ζ = 3/2": [44, 44, 69, 69, 69, 69, 91, 91, 91, 91, 102, 102, 118, 118, 118, 118, 145, 145, 145, 145, 149, 149, 185, 185, 185, 185, 185, 185, 197, 197, 204, 204, 204, 204, 220, 220, 229, 229, 229, 229, 248, 248, 292, 292, "…", 1081, 1081, 1093, 1093, 1093, 1093, 1096, 1096, 1186, 1186, 1248, 1248]}}, "density_of_states": {"bin_width_cm-1": 100, "percent_of_modes": [9, 19, 13, 12, 9, 11, 6, 0, 0, 0, 17, 2, 3], "percent_imaginary": "<0.1"}, "mean_frequency_cm-1": null, "zero_point_energy_meV_per_atom": null, "vibrational_entropy_J_per_K_mol_atoms": null, "isochoric_heat_capacity_J_per_K_mol_atoms": null}, "structure": {"cell": {"a": 8.673, "c": 22.231}, "sites": [["Na", "6b", 0, 0, 0], ["Sn", "12c", 0, 0, 0.1452], ["P", "18e", 0.2926, 0, 0.25], ["O", "36f", 0.0182, 0.2053, 0.1929], ["O", "36f", 0.0222, 0.1887, 0.9146]], "relaxed_in": "r²SCAN", "starting_structure": "a calculated one from the Materials Project"}, "ground_state": {"method": "r²SCAN", "program": "our DFT code", "energy_above_hull_meV_per_atom": 0, "magnetic_order": "none"}, "notes_on_the_results": {"notes": ["There are imaginary modes at 1 of the 4 wavevectors that were calculated. The lowest calculated mode is 42i cm⁻¹ at Γ. It has 100% of its kinetic energy on O, and moves the atoms mostly perpendicular to c. O moves furthest. So the crystal would distort at 0 K, unless zero-point motion prevents it. Heat can make such a structure stable, which harmonic phonons can't show.", "The sums over the modes don't count as values, since they need every mode to be real. With every imaginary mode taken as a real one of the same size, the sums over the zone give a mean frequency of 483 cm⁻¹, a zero-point energy of 89.9 meV per atom, and at 298 K an entropy of 18.0 and a heat capacity of 16.5 J/(K·mol of atoms). The lowest gap in the spectrum runs from 262 to 285 cm⁻¹."]}, "run_times": {"this_property": ["Our DFT code, r²SCAN single point (36 atoms, 32 k-points): 24 s on 4 vCPUs (AMD EPYC).", "Our DFT code, r²SCAN single point, 85 runs: from 14 s (36 atoms, 32 k-points) to 49 s (72 atoms, 16 k-points) on 16 vCPUs (AMD EPYC), summing to 36 min.", "Our DFT code, r²SCAN DFPT permittivity and Born charges with their ground state (36 atoms, 25 k-points, further k-points of its own for the field's response): 22 s on 16 vCPUs (AMD EPYC).", "phonopy, phonon spectrum and thermal properties from given force constants (36 atoms): 35 s on 4 vCPUs (Intel Xeon).", "phonopy, phonon density of states from given force constants (36 atoms): 12 s on 4 vCPUs (Intel Xeon).", "phonopy, phonon dispersion from given force constants (36 atoms): 2 s on 4 vCPUs (Intel Xeon).", "Together these used 9.9 vCPU-hours."]}}